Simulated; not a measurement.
{"formula": "LiAgIrF6", "space_group": "C2/c", "property": "relaxed structure and formation energy", "method": {"name": "r²SCAN", "program": "Our DFT code, and our DFT code for spin–orbit coupling, in r²SCAN's locally collinear form", "known_error": "On oxides and halides in our tests, it missed measured formation enthalpies by 0.07 eV per atom and volumes by 1% on average. Its competing phases and elements may have used any of our builds. Put on one zero, their energies agreed within 0.13 meV per atom in nine of ten, but about one magnetic run in fifty ended in another state."}, "notes": ["A learned potential took the relaxation's first steps, and DFT finished it. No distortion of lower symmetry was looked for, except any that an order of spins or orbitals brings, so the crystal may be unstable against one.", "The values with spin–orbit coupling rest on a further run, with no atom moved and the spins started along c. All the others leave it out. In our tests on six compounds, our DFT code and VASP differed by 0.01 eV per atom on average in the coupling's effect on the formation energy.", "The hull is built from a list of measured and predicted phases of these elements, in the same method. Most of those were relaxed by a learned potential and then loosely by DFT, which in a few left the potential's cell as it was.", "In our tests the cohesive energies of 22 transition metals missed by 0.4 eV per atom on average, and a compound carries its elements' errors in proportion.", "A label such as F1 counts that element's sites, in the structure's order.", "The formation energy is relative to bcc Li, fcc Ag, fcc Ir and F₂ molecules.", "Our list of phases has no other structure of this formula, so none was compared.", "Its two gaps alone don't show whether spin–orbit coupling has inverted the bands.", "The magnetic orders were compared without spin–orbit coupling, which is strong on Ir, and can change which is lowest.", "r²SCAN can choose the wrong magnetic order, or give one to a crystal that really has none."], "caution": "Some of these results are doubtful; see the notes after them.", "values": {"formation_energy_eV_per_atom": -1.933, "energy_above_hull_meV_per_atom": 11, "cohesive_energy_eV_per_atom": 3.8, "band_gap_eV": 0.12, "gap_is_direct": false, "least_direct_gap_eV": 0.19, "density_g_per_cm3": 5.73, "volume_Å3_per_atom": 13.56, "magnetic_order": "ferromagnetic", "kind_of_order_is_decided_in_this_method": false, "net_moment_μB_per_formula_unit": 1.0, "formation_energy_with_spin_orbit_eV_per_atom": -1.964, "band_gap_with_spin_orbit_eV": 0.4, "dimensions_of_bonding": 3, "is_polar": false, "nearest_neighbours_Å": {"Ir–F": 1.93, "Li–F": 1.98, "Ag–F": 2.36}, "neighbours": {"Li": "6 F (2 at 1.98 and 4 at 2.06 Å) [LiF₆ octahedron, angles 78 to 95°]", "Ag": "6 F (2 at 2.36, 2 at 2.41 and 2 at 2.46 Å) [AgF₆ octahedron, angles 84 to 96°]", "Ir": "6 F (2 at 1.93, 2 at 1.94 and 2 at 1.99 Å) [IrF₆ octahedron, angles 83 to 94°]", "F1": "1 Ir at 1.94 Å, 1 Li at 2.06 Å and 1 Ag at 2.41 Å", "F2": "1 Ir at 1.93 Å, 1 Li at 2.06 Å and 1 Ag at 2.46 Å", "F3": "1 Li at 1.98 Å, 1 Ir at 1.99 Å and 1 Ag at 2.36 Å"}, "shortest_distances_of_other_pairs_Å": {"Li–Ir": 3.01, "Li–Ag": 3.85, "Ag–Ir": 3.95}, "lowest_mixture_of_other_formulas": [{"formula": "Ag2IrF6", "space_group": "P4_2/mnm", "share_of_atoms": 0.5, "formation_energy_eV_per_atom": -1.488, "structure_is_from": "OQMD"}, {"formula": "Li2IrF6", "space_group": "P4_2/mnm", "share_of_atoms": 0.5, "formation_energy_eV_per_atom": -2.399, "structure_is_by_analogy": true}], "energy_above_that_mixture_meV_per_atom": 11}, "structure": {"cell": {"a": 5.291, "b": 8.959, "c": 10.3, "beta": 90.47}, "sites": [["Li", "4e", 0, 0.3201, 0.25], ["Ag", "4a", 0, 0, 0], ["Ir", "4e", 0, 0.6602, 0.25], ["F", "8f", 0.1439, 0.4986, 0.352], ["F", "8f", 0.1716, 0.1924, 0.8554], ["F", "8f", 0.1856, 0.1698, 0.3539]], "relaxed_in": "r²SCAN", "before_relaxation": {"source": "a calculated one from the Alexandria database", "space_group": "P-31c", "cell": {"a": 5.341, "c": 10.331}, "sites": [["Li", "2c", "1/3", "2/3", 0.25], ["Ag", "2b", 0, 0, 0], ["Ir", "2d", "2/3", "1/3", 0.25], ["F", "12i", 0.0142, 0.3675, 0.6446]]}}, "notes_on_the_results": {"notes": ["The crystal's relaxation began in space group P-31c with 18 atoms in the primitive cell, and didn't keep that symmetry.", "Through its 6 F, Li shares edges with 3 Ir, and corners with 6 Ag. Through its 6 F, Ag shares corners with 6 Li and 6 Ir. Through its 6 F, Ir shares edges with 3 Li, and corners with 6 Ag.", "The magnetic order is undecided, since the lowest states are too close to rank with confidence.", "The gap depends on the order: in r²SCAN and on the same k-points, another state, with opposed spins and no net moment, has a gap that is 0.12 eV wider.", "The starting structure's symmetry leaves electrons in a partly filled degenerate level, so strains that split it were tried too, and led to this state.", "The band gap is indirect, from Γ to the zone-boundary point k = (0, 1, 0). Both edges of the gap belong to the minority spin. The least direct gap within one spin lies at Γ. Here k is in the reciprocal axes of the conventional cell.", "Without a U, the gap in r²SCAN of a compound with moments on an open d shell can be several times too narrow.", "Spin–orbit coupling takes its largest spin moment from 0.48 to 0.03 μB.", "The two runs' gaps are 0.40 eV with the coupling and 0.15 eV without it. The gap with the coupling is given as it stands, so its difference from the ground state's own gap includes the change of PAW data. The spins' common axis was held where it started, and another may be lower in energy.", "With spin–orbit coupling, Ir's spin density can point many ways within each atom, and r²SCAN has no unique form for that. The run with it takes the locally collinear form, which follows the spin's direction at each point. The gap and Ir's spin can depend strongly on that choice, and on the code. The projected form, which is our DFT code's default and takes only the spin along one axis, tends to give narrower gaps, and the multicollinear form wider ones. None is known to be the most accurate. We haven't tested this form's energies or densities of states against another code."]}, "run_times": {"relaxation_and_ground_state": ["The learned potential PET-MAD, first guess at the structure, which DFT may not use (18 atoms): 11 s on 4 vCPUs (Intel Xeon).", "Our DFT code, r²SCAN single point, 8 runs (18 atoms): from 10 s (75 k-points, light settings) to 25 s (75 k-points, spin-polarised, light settings) on 4 vCPUs (Intel Xeon), summing to 2.3 min.", "Our DFT code, r²SCAN single point, 22 runs (spin-polarised): from 9 s (18 atoms, 75 k-points, light settings) to 46 s (36 atoms, 90 k-points) on 16 vCPUs (Intel Xeon), summing to 8.9 min.", "Our DFT code, r²SCAN relaxation, 6 runs (spin-polarised): from 26 s (18 atoms, 196 k-points, 6 steps) to 8.4 min (36 atoms, 90 k-points, 14 steps) on 16 vCPUs, summing to 17 min.", "Our DFT code, r²SCAN single point with band energies, 2 runs (18 atoms, 180 k-points, spin-polarised): 16 s (bands at 27 k-points) and 21 s (bands at 163 k-points) on 16 vCPUs (Intel Xeon).", "Our DFT code, r²SCAN single point with band energies (18 atoms, 60 k-points, bands at 18 k-points, spin-polarised): 71 s on 4 vCPUs (Intel Xeon).", "Our DFT code, r²SCAN+SOC single point with band energies (18 atoms, 60 k-points, bands at 18 k-points, with a search for the band edges over many further k-points): 5.0 min on 4 vCPUs (Intel Xeon).", "Together these used 7.5 vCPU-hours."]}}